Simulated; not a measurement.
{"formula": "BaPd2As2", "space_group": "P4/mmm", "property": "Seebeck coefficient against doping and temperature", "of": {"carriers": "holes"}, "method": {"name": "Boltzmann equation at a constant relaxation time, on HSE06's bands with spin–orbit coupling, as our own script fitted them to its levels and r²SCAN's", "program": "The DFT code and BoltzTraP2 26.3.1", "known_error": "In our tests on five undoped semimetals at 300 K, it had the wrong sign in two, and missed the measured coefficients by 8 to 79 μV/K, while it gave another, Fe₂VAl, a false gap of about 1 eV. In later tests with the DFT code on ScAs and WSi₂, whose bands overlap by over 1 eV, it had the right signs, and missed their small coefficients by up to 7 μV/K. Our only test on a doped crystal whose bands overlap by over 0.1 eV in r²SCAN was Cu₃SbSe₄, which is really a semiconductor, and there it missed measured coefficients by up to 370 μV/K."}, "notes": ["Each mass is that of one parabolic band with as many holes and the same conductivity or Seebeck coefficient. Those are of the holes alone, and count the undoped crystal's own among them. The Seebeck mass is null where no such band was found.", "The values without an axis are for grains of all orientations side by side.", "While one sign of carrier conducts, the coefficient depends on how the relaxation time changes with energy, and not on its length. The second set of values has scattering in proportion to the density of states, which in doped crystals missed measurements by more, nearly always falling short, and sometimes had the wrong sign. Among undoped semimetals it had the measured sign in CoSi, NbP, NbAs, TaAs and ScAs, but on r²SCAN's bands not in Fe₂VAl.", "Doping only moves the Fermi level in the static crystal's bands, which is crude at 10²¹ per cm³. Phonon drag and polarons are left out, and whether the crystal can be so doped or so heated isn't calculated."], "caution": "Some of these results are doubtful; see the notes after them.", "values": {"seebeck_coefficient_microvolt_per_K": null}, "structure": {"cell": {"a": 4.376, "c": 5.822}, "sites": [["Ba", "1a", 0, 0, 0], ["Pd", "2e", 0, 0.5, 0.5], ["As", "2h", 0.5, 0.5, 0.2729]], "relaxed_in": "r²SCAN", "starting_structure": "a calculated one from the Materials Project"}, "ground_state": {"method": "r²SCAN", "program": "dft", "energy_above_hull_meV_per_atom": 0, "magnetic_order": "none"}, "notes_on_the_results": {"notes": ["The fit to HSE06's levels misses by more than our check allows. So the figures are only a guide, and aren't counted as this crystal's values.", "The bands are r²SCAN's, corrected by a fit to HSE06's own levels at 89 k-points. Near the edges the fit misses a point that is left out of it by about 34 meV, on average.", "The bands have an overlap of 2.70 eV, against an overlap of 2.02 eV in r²SCAN with spin–orbit coupling. A narrow gap or an overlap can change much with the method, and these results with it. HSE06 was made self-consistent on a thin k-mesh, which can widen a narrow gap by about 0.05 eV.", "Within 0.3 eV of their top, the valence bands have maxima at a point near k = (0.1, 0.1, 0) (4 valleys). Here k is in the reciprocal axes of the conventional cell. Near the conduction band's bottom the fit misses one of HSE06's own levels by 42 meV. Valleys with a barrier of under 15 meV between them count as one.", "BoltzTraP2 interpolated the bands from 784 k-points that symmetry leaves distinct, and misses further points in and around the overlap by about 8 meV.", "If the real crystal has a gap, even HSE06 may leave it too narrow or closed, since the structure was relaxed without one, which can move the bonds that set it.", "The undoped crystal's own electrons and holes change the coefficient by 10 μV/K or more up to 10²¹ per cm³ at 300 K, up to 10²¹ at 600 K and up to 10²¹ at 900 K, and the second set's often at heavier doping and lower temperature too. Those values, of which some even have their sign reversed, hang on the overlap, and on giving electrons and holes the same relaxation time.", "The undoped values hang on the overlap, and the coefficient above all on the assumption that electrons and holes have the same relaxation time.", "No doping that was calculated gives the coefficient the carriers' own sign, so they have no power factor."]}, "run_times": {"this_property": ["r²SCAN+SOC single point with band energies, 10 runs (5 atoms, 490 k-points): from 12 s (bands at 48 k-points) to 43 s (bands at 131 k-points) on 16 vCPUs, summing to 3.6 min.", "r²SCAN+SOC single point with band energies (5 atoms, 490 k-points, bands at 4 k-points): 21 s on 4 vCPUs (AMD EPYC).", "Gaussian-process model of a hybrid's correction to the bands, 5 runs: 1 to 2 s each on 4 vCPUs (AMD EPYC), summing to 7 s.", "HSE06+SOC single point with band energies, 4 runs (5 atoms, 48 k-points, light settings): from 4.3 min to 5.8 min (both of those: bands at 18 k-points) on 16 vCPUs (AMD EPYC), summing to 20 min.", "BoltzTraP2, band interpolation and Boltzmann transport (5 atoms, 9 bands, 784 irreducible k-points): 30 s on 4 vCPUs (AMD EPYC).", "BoltzTraP2, band interpolation and search for valleys (5 atoms, 9 bands, 784 irreducible k-points): 24 s on 4 vCPUs (AMD EPYC).", "Together these used 6.5 vCPU-hours."]}}